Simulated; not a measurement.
{"formula": "Ba2TiO4", "space_group": "P2_1/c", "property": "point defect", "of": {"defect": "Ba vacancy", "site": ["Ba", "4e", 0.3069, 0.1594, 0.0743]}, "method": {"name": "HSE06 supercell at one k-point, with the atoms relaxed from where r²SCAN left them after a search in PBEsol, and corrected for its size, with r²SCAN's changes of energy in a larger supercell of 112 atoms", "program": "VASP 6.6.1, with our DFT code for the band gap and the permittivities, and pydefect 0.10.1 for the correction", "known_error": "This sort of defect wasn't checked systematically, but donors' levels deeper than 0.1 eV were 0.3 eV from measured ones on average, and anion vacancies' 0.5 eV; it binds localised holes less deeply than our study in r²SCAN, by up to 2 eV in the widest gaps; those tests had no larger supercell and no relaxation in the hybrid."}, "notes": ["At a charge of 0 or above, the vacancy's holes can bond the anions around it in many ways. So further starting structures brought those anions together, or moved one towards the empty site. The most promising new structures, if any, were also relaxed in r²SCAN, and count where it finds them clearly lower. A still lower one isn't ruled out.", "Each charge's spin was chosen at a k-point that splits degenerate levels, and in PBEsol unless another came close there, so a higher one may be the true one. Only the nearest neighbours are listed, so longer bonds may be left out. An element's sites are numbered in the order in which the structure lists them.", "The remaining notes are on the crystal's structure and ground state.", "In a wide-gap oxide of Ti, V, Nb, Ta, Mo or W, the gap in r²SCAN is typically 0 to 15% below the measured edge of absorption, by our tests."], "caution": "Some of these results are doubtful; see the notes after them.", "values": {"host_band_gap_eV": 5.76, "stable_charges": [2, 1, 0, -2], "further_charges_may_be_stable": true, "transition_levels": [{"charges": "+2/+1", "above_valence_band_eV": 0.58, "below_conduction_band_eV": 5.18}, {"charges": "+1/0", "above_valence_band_eV": 0.91, "below_conduction_band_eV": 4.85}, {"charges": "0/-2", "above_valence_band_eV": 1.14, "below_conduction_band_eV": 4.62}]}, "structure": {"cell": {"a": 6.148, "b": 7.682, "c": 11.873, "beta": 117.45}, "sites": [["Ba", "4e", 0.0251, -0.0011, 0.3007], ["Ba", "4e", 0.3069, 0.1594, 0.0743], ["Ti", "4e", 0.3434, 0.72, 0.0828], ["O", "4e", 0.1424, 0.6755, 0.6375], ["O", "4e", 0.2591, 0.6813, 0.4281], ["O", "4e", 0.2791, 0.0091, 0.5655], ["O", "4e", 0.3336, 0.2397, 0.8116]], "relaxed_in": "r²SCAN", "starting_structure": "a measured one from the Crystallography Open Database"}, "ground_state": {"method": "r²SCAN", "program": "our DFT code", "energy_above_hull_meV_per_atom": 0, "magnetic_order": "none"}, "notes_on_the_results": {"notes": ["Charges from +2 to −2 were calculated, in a supercell of 56 atoms whose images lie 9.8 Å apart. There, at one mean-value k-point, away from Γ, VASP relaxed 78 defect structures with PBEsol, and then, with r²SCAN, the best at each charge that the defect held. A relaxation stops, often at its first step in the second functional, once it is predicted to gain under 4 meV more in the first or 8 meV in the second, and that gain is counted. One that runs out of steps may have up to 50 meV left. The size correction (after Kumagai and Oba) uses a static permittivity of 13.0 to 16.5 by axis. Each of two sites of Ba had its own search through the charges. The numbers here are for the site Ba2, on which the defect costs least in r²SCAN, to within 0.1 eV, in mid-gap.", "VASP then relaxed the perfect cell and six of the defect's structures in HSE06, on the same lattice. The perfect cell's atoms moved by up to 0.03 Å, which gained 0.06 eV, and the defect's structures were given the same moves beforehand. The valence-band top is the perfect cell's highest level, moved by r²SCAN's step from its k-point to the true top. The gap of 5.76 eV is HSE06's by our DFT code on r²SCAN's structure, plus the 0.03 eV by which relaxing widened it at the cell's k-point.", "With r²SCAN, VASP also relaxed the states that are stable or nearly so in a larger supercell, of 112 atoms whose images lie 13.1 Å apart, and corrected them likewise. That changed their energies by +0.21 eV at 0, −0.05 eV at −1 and −0.02 eV at −2. HSE06 wasn't run in that cell, and its energies at those charges are given the same changes.", "As the Fermi level rises through the gap, the defect's charge goes from +2 to +1, then 0, then −2. (+2/+1) lies 0.58 eV above the valence-band top and 5.18 eV below the conduction-band bottom. (+1/0) lies 0.91 eV above the valence-band top and 4.85 eV below the conduction-band bottom. (0/−2) lies 1.14 eV above the valence-band top and 4.62 eV below the conduction-band bottom. It takes more than one electron at once, but there the charge −1 lies 0.04 eV higher, so near that a negative U isn't shown.", "Counting from the valence-band top, the study from r²SCAN's energies, in HSE06's gap of 5.73 eV on r²SCAN's structure, has (0/−1) unsettled at 0.61 eV; (−1/−2) at 1.39 eV. That study's energy at a charge of −1 isn't plain r²SCAN's, whose self-interaction tends to spread a carrier. The trapped hole's energy is taken from its orbital, as calculated in the same structure without that carrier.", "At a charge of −2, its 6 nearest O (at first 2.55 to 3.09 Å away) move by 0.1 to 0.5 Å outwards. At a charge of 0, one O atom nearby moves 1.7 Å, and then has 1 O at 1.48 Å, while 2 other O atoms move 0.9 to 1.1 Å away from the site. At a charge of +1, with one unpaired electron and 95% of the atoms' spin on two O, one O atom nearby moves 1.7 Å, and then has 1 O at 1.32 Å, while 2 other O atoms move 0.9 to 1.1 Å away from the site. At a charge of +2, with two unpaired electrons and 92% of the atoms' spin on four O, one O atom nearby moves 1.8 Å, and then has 1 O at 1.33 Å, while one other O atom moves 1.1 Å away from the site.", "The defect's own relaxation in HSE06 gained 0.29 eV at +2, 0.41 eV at +1, 0.03 eV at 0, 0.03 eV at −1 and 0.02 eV at −2. With self-interaction taken out, the study in r²SCAN traps a hole 1.39 eV from the valence-band top, at a charge of −1. Methods can differ by half an eV or more on such a carrier, even on one structure.", "The following capture's numbers are only for information, and aren't settled, since one of its two states isn't counted as stable. At a charge of 0 the defect can capture an electron from the conduction-band bottom, which frees 4.58 eV. The atoms then rearrange, by 14.5 amu^½ Å in mass-weighted distance, and give 4.25 eV to phonons, so the emission peaks at 0.34 eV. Of that relaxation, 0.34 eV is the correction for the cell's size, mostly for the ions' polarisation beyond it. The motion and its forces are only those within the cell. An atom moves by 1.5 Å or more, so that distance is too long if a like site lies nearer. By the forces that set off that motion, the phonons' mean energy is 21 meV, and so the Huang–Rhys factor is 199. That makes the band 0.71 eV wide at half its height in the cold, and 1.13 eV at 300 K. The two states' parabolas cross 0.01 eV up, which is the classical barrier to capture without light. Any error in HSE06's gap passes into these energies. This capture is at the level (0/−1), 1.18 eV above the valence-band top and 4.58 eV below the conduction-band bottom. That isn't among the levels above, since the state at a charge of −1 misses being stable by 0.04 eV where it comes nearest. In that state, with one unpaired electron and 64% of the atoms' spin on one O, its 6 nearest O (at first 2.55 to 3.09 Å away) move by up to 0.5 Å outwards.", "The levels on the other site are only for information, and are from r²SCAN's energies in the first supercell, counted from HSE06's valence-band top. On Ba1 it costs 0.99 eV more in mid-gap, and has (+1/0) at 0.90 eV; (0/−2) at 1.49 eV, though that isn't settled. On Ba1 the levels aren't settled, since at a charge of +2 the whole cell rearranged. Started from the same rearrangement, the perfect supercell gains nothing that matters in PBEsol, so the rearrangement is the defect's own, and reaches too far for this cell. Another site is within 0.1 eV of the cheapest somewhere in the gap, and its donor and deepest levels may differ from the reported site's by over 0.25 eV, so the real crystal may have both sites' levels. So a lower state on another site may have been missed.", "The larger supercell raises the level (+1/0) by 0.21 eV, or 4% of the gap. That move may be false, since the charge +1 wasn't run there and got no change. In such a compound of Ti, HSE06's gap may be too wide as well as too narrow, and the levels' depths err with it."]}, "run_times": {"this_property": ["Our DFT code, r²SCAN single point (28 atoms, 24 k-points): 14 s on 4 vCPUs (AMD EPYC).", "Our DFT code, HSE06 single point with band energies (28 atoms, 12 k-points, bands at 7 k-points): 4.8 min on 16 vCPUs (AMD EPYC).", "Our DFT code, r²SCAN single point with band energies (28 atoms, 40 k-points, bands at 4 k-points): 10 s on 16 vCPUs (AMD EPYC).", "Our DFT code, r²SCAN DFPT Γ-point phonons, permittivity and Born charges with their ground state (28 atoms, 24 k-points, further k-points of its own for the field's response): 1.8 min on 16 vCPUs (AMD EPYC).", "pydefect, finite-size charge corrections, 75 runs: 2 to 5 s each on 4 vCPUs, summing to 3.0 min.", "Its runs, timed or not, include those on the perfect crystal, and the semilocal search for the defect's structures."]}}